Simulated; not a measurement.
{"formula": "TaMo2O8", "space_group": "Cm", "property": "Raman spectrum", "method": {"name": "harmonic modes at Γ, from force constants by displacements in r²SCAN+U, and Born charges and Raman tensors by perturbation theory in PBEsol, with Placzek's formula for a powder's areas at 532 nm and 300 K, off resonance", "program": "The DFT code, with our own scripts for the modes, their symmetries and their areas", "known_error": "In our tests on 11 magnets with a gap, ten of them with a U, half of 62 measured Raman lines were met within 1.2%, and nine in ten within 3.8%."}, "notes": ["Strongest means of largest area. Widths aren't calculated, and a narrow line may stand taller.", "At third order the DFT code takes a magnet only in a GGA without a U, whose gap is usually far too narrow, and the response may then be several times too large. So the lines' areas, the permittivity and any longitudinal frequency are unsettled, and nothing that rests on them counts as a value.", "Only a few kinds of bond are examined in naming a mode's motion, so it may also stretch others.", "Polar modes are given at their transverse frequencies, with only the Raman area that is scattered within about 15 cm⁻¹ of those. Their longitudinal and oblique waves scatter at other frequencies, and are left out of the lines, the total and the shares.", "Scattering by magnons is left out.", "The values leave out spin–orbit coupling.", "The remaining notes are on the crystal's structure and ground state.", "The gap in r²SCAN+U may be too narrow, but a U on Mo or W can also open a gap in a crystal that is really a metal.", "r²SCAN+U can choose the wrong magnetic order, or give one to a crystal that really has none.", "A U can give moments to a compound with one d electron that really has none, as it does the metal SrVO₃, and VO₂, whose ions really pair."], "caution": "Some of these results are doubtful; see the notes after them.", "structure": {"cell": {"a": 9.423, "b": 5.896, "c": 6.397, "beta": 96.24}, "sites": [["Ta", "2a", 0, 0, 0], ["Mo", "2a", 0.3617, 0, 0.3067], ["Mo", "2a", 0.6281, 0, 0.7107], ["O", "2a", 0.175, 0, 0.2404], ["O", "2a", 0.4055, 0, 0.5822], ["O", "2a", 0.6746, 0, 0.463], ["O", "2a", 0.8196, 0, 0.8572], ["O", "4b", 0.0837, 0.2287, 0.8494], ["O", "4b", 0.4309, 0.2476, 0.1986]], "relaxed_in": "r²SCAN+U (U = 2.7 eV on Mo)", "starting_structure": "a calculated one from the Alexandria database"}, "values": {"lines_allowed_by_symmetry": 30, "strongest_line_cm-1": null, "strongest_line_percent_of_area": null, "strongest_line_efficiency_1e-9_per_cm_per_sr": null, "total_efficiency_1e-9_per_cm_per_sr": null, "lines": [{"frequency_cm-1": 26, "symmetry": "A″", "area_percent_of_strongest": null, "kinetic_energy_and_motion": "O 84%, Mo 16%"}, {"frequency_cm-1": 82, "symmetry": "A′", "area_percent_of_strongest": null, "kinetic_energy_and_motion": "O 63%, Mo 31%"}, {"frequency_cm-1": 104, "symmetry": "A″", "area_percent_of_strongest": null, "kinetic_energy_and_motion": "O 91%"}, {"frequency_cm-1": 125, "symmetry": "A′", "area_percent_of_strongest": null, "kinetic_energy_and_motion": "O 83%, Mo 16%"}, {"frequency_cm-1": 130, "symmetry": "A″", "area_percent_of_strongest": null, "kinetic_energy_and_motion": "O 83%"}, {"frequency_cm-1": 170, "symmetry": "A″", "area_percent_of_strongest": null, "kinetic_energy_and_motion": "O 85%"}, {"frequency_cm-1": 194, "symmetry": "A″", "area_percent_of_strongest": null, "kinetic_energy_and_motion": "O 78%, Ta 20%"}, {"frequency_cm-1": 195, "symmetry": "A′", "area_percent_of_strongest": null, "kinetic_energy_and_motion": "Mo 54%, O 25%, Ta 20%"}, {"frequency_cm-1": 213, "symmetry": "A″", "area_percent_of_strongest": null, "kinetic_energy_and_motion": "O 82%"}, {"frequency_cm-1": 216, "symmetry": "A′", "area_percent_of_strongest": null, "kinetic_energy_and_motion": "O 39%, Mo 35%, Ta 26%"}, {"frequency_cm-1": 226, "symmetry": "A′", "area_percent_of_strongest": null, "kinetic_energy_and_motion": "O 46%, Ta 32%, Mo 22%"}, {"frequency_cm-1": 271, "symmetry": "A′", "area_percent_of_strongest": null, "kinetic_energy_and_motion": "Mo 59%, O 30%"}, {"frequency_cm-1": 285, "symmetry": "A′", "area_percent_of_strongest": null, "kinetic_energy_and_motion": "O 79%"}, {"frequency_cm-1": 314, "symmetry": "A″", "area_percent_of_strongest": null, "kinetic_energy_and_motion": "O 74%, Mo 19%"}, {"frequency_cm-1": 316, "symmetry": "A′", "area_percent_of_strongest": null, "kinetic_energy_and_motion": "O 80%"}, {"frequency_cm-1": 330, "symmetry": "A″", "area_percent_of_strongest": null, "kinetic_energy_and_motion": "O 77%, Mo 21%"}, {"frequency_cm-1": 347, "symmetry": "A′", "area_percent_of_strongest": null, "kinetic_energy_and_motion": "O 81%"}, {"frequency_cm-1": 353, "symmetry": "A″", "area_percent_of_strongest": null, "kinetic_energy_and_motion": "O 71%, Mo 26%"}, {"frequency_cm-1": 357, "symmetry": "A′", "area_percent_of_strongest": null, "kinetic_energy_and_motion": "O 97%"}, {"frequency_cm-1": 374, "symmetry": "A′", "area_percent_of_strongest": null, "kinetic_energy_and_motion": "O 94%"}, {"frequency_cm-1": 388, "symmetry": "A″", "area_percent_of_strongest": null, "kinetic_energy_and_motion": "O 73%, Mo 24%"}, {"frequency_cm-1": 420, "symmetry": "A′", "area_percent_of_strongest": null, "kinetic_energy_and_motion": "O 95%"}, {"frequency_cm-1": 659, "symmetry": "A″", "area_percent_of_strongest": null, "kinetic_energy_and_motion": "O 94%; stretches Mo–O"}, {"frequency_cm-1": 718, "symmetry": "A′", "area_percent_of_strongest": null, "kinetic_energy_and_motion": "O 95%; stretches Mo–O"}, {"frequency_cm-1": 796, "symmetry": "A′", "area_percent_of_strongest": null, "kinetic_energy_and_motion": "O 81%, Mo 18%; stretches Mo–O"}, {"frequency_cm-1": 803, "symmetry": "A″", "area_percent_of_strongest": null, "kinetic_energy_and_motion": "O 81%, Mo 18%; stretches Mo–O"}, {"frequency_cm-1": 810, "symmetry": "A′", "area_percent_of_strongest": null, "kinetic_energy_and_motion": "O 82%, Mo 18%; stretches Mo–O"}, {"frequency_cm-1": 910, "symmetry": "A′", "area_percent_of_strongest": null, "kinetic_energy_and_motion": "O 92%; stretches Mo–O"}, {"frequency_cm-1": 991, "symmetry": "A′", "area_percent_of_strongest": null, "kinetic_energy_and_motion": "O 90%; stretches Mo–O"}, {"frequency_cm-1": 1028, "symmetry": "A′", "area_percent_of_strongest": null, "kinetic_energy_and_motion": "O 98%; stretches Mo–O"}], "optical_modes_by_where_symmetry_allows_them": {"Raman and infrared": "18A′ + 12A″"}, "mean_electronic_permittivity_in_PBEsol": null}, "ground_state": {"method": "r²SCAN+U", "program": "dft", "energy_above_hull_meV_per_atom": 44, "magnetic_order": "antiferromagnetic"}, "notes_on_the_results": {"notes": ["Those differ slightly, which adds to the error of any difference between the runs, and can by itself fail a check.", "Its lines under 50 cm⁻¹ aren't counted among the strongest, in the shares or in the efficiencies. They lie close to the laser's own line, and their areas go nearly as the inverse square of an unsure frequency. As calculated, and in percent of the strongest line above 50 cm⁻¹, the area is 76 at 26 cm⁻¹.", "By the unsettled areas, the line of largest area above 50 cm⁻¹, at 910 cm⁻¹ and of symmetry A′, has an efficiency of 693901 × 10⁻⁹ per cm and steradian, and 32% of the area of all the transverse lines above 50 cm⁻¹. Together, they have 2202630 × 10⁻⁹ per cm and steradian.", "In the vibration at 910 cm⁻¹, with the largest move of an atom taken as 0.1 Å, the first-order changes of length include −0.06 to +0.11 Å for Mo–O (1.69 to 1.94 Å long, and changing most at 1.77) and −0.04 to +0.06 Å for Ta–O (1.84 to 2.13 Å long, and changing most at 1.84).", "For the three strongest lines above 50 cm⁻¹ by the unsettled areas, the sites with at least 15% of the kinetic energy are: O2 (31%), O3 (17%) and O5 (16%) in the A′ line at 910 cm⁻¹; O5 (34%), O6 (27%) and O4 (17%) in the A′ line at 1028 cm⁻¹; O4 (28%), O3 (18%) and O5 (15%) in the A′ line at 347 cm⁻¹. An element's sites are numbered in the structure's order.", "With a least direct gap of only 0.50 eV in PBEsol, the Raman strengths are rough, and in our test a gap of 1.2 eV gave ZnO the wrong strongest line. They grow fast as a gap narrows, so any error in the gap shows in them, and a laser of 2.33 eV that is near the real gap, or above it, gives other strengths, by resonance.", "A separate calculation of its harmonic spectrum, by frozen waves, found no imaginary mode at its own wavevectors."]}, "run_times": {"this_property": ["r²SCAN+U finite-difference Γ-point phonons with their ground state (22 atoms, 48 k-points, spin-polarised): 29 min on 16 vCPUs (AMD EPYC).", "PBEsol single point (22 atoms, 24 k-points, spin-polarised): 12 s on 4 vCPUs (AMD EPYC).", "PBEsol DFPT Raman tensors and χ⁽²⁾ with their ground state (22 atoms, 48 k-points, 960-point k-mesh for the field's response in a reduced basis, spin-polarised): 3.0 h on 32 vCPUs (AMD EPYC).", "PBEsol single point, 3 runs (22 atoms, spin-polarised): from 34 s (24 k-points) to 59 s (48 k-points) on 4 vCPUs (AMD EPYC), summing to 2.2 min.", "PBEsol single point (22 atoms, 120 k-points, spin-polarised): 37 s on 16 vCPUs (AMD EPYC).", "PBEsol DFPT permittivity and Born charges with their ground state (22 atoms, 48 k-points, 360-point k-mesh for the field's response in a reduced basis, spin-polarised): 8.5 min on 16 vCPUs (AMD EPYC).", "PBEsol DFPT permittivity and Born charges with their ground state (22 atoms, 168 k-points, 2,240-point k-mesh for the field's response in a reduced basis, spin-polarised): 14 min on 32 vCPUs (Intel Xeon).", "PBEsol single point with band energies, 2 runs (22 atoms, 120 k-points, spin-polarised): 53 s (bands at 34 k-points) and 95 s (bands at 142 k-points) on 16 vCPUs (AMD EPYC).", "Together these used 114 vCPU-hours."]}}